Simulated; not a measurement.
{"formula": "Ta2GaC", "space_group": "R3m", "property": "surface energy and work function", "of": {"face": "(0 1 -1 2)", "terminations": ["Ga, with Ta at 0.32 Å beneath it as cut", "Ta, with C at 0.55 Å, Ta at 1.10 Å and Ga at 1.41 Å beneath it as cut"]}, "method": {"name": "r²SCAN on a slab", "program": "dft", "known_error": "In our r²SCAN tests, work functions were 0.2 eV too low on average and up to 0.7 (37 faces of 16 crystals), and five elements' mean surface energies within 21% of measurement; compounds' are untested."}, "notes": ["The surface stress is rough: in our test on one face of a metal, it went from 0.8 to 1.9 N/m with the mesh and the thickness.", "The slab's two sides differ, so its energy and stress are their means, and any pair of numbers is in the order of the terminations.", "The slab is bare and stoichiometric. A learned potential (PET-OMat) chose its cut and starting positions, from which r²SCAN relaxed it, with its middle held. A reconstruction may have been missed, and no other thickness was tried.", "The values leave out spin–orbit coupling."], "structure": {"cell": {"a": 3.087, "c": 20.558}, "sites": [["Ta", "3a", 0, 0, 0], ["Ta", "3a", 0, 0, 0.2117], ["Ga", "3a", 0, 0, 0.4382], ["C", "3a", 0, 0, 0.6061]], "relaxed_in": "r²SCAN", "starting_structure": "a calculated one from the Alexandria database", "slab": {"atoms": 24, "thickness_A": 15.5, "surface_cell": {"a": 3.09, "b": 7.08, "gamma": 90.0}}}, "values": {"mean_surface_energy_J_per_m2": 2.16, "work_function_eV": [4.05, 3.84], "mean_tensile_surface_stress_averaged_over_directions_N_per_m": 1.3, "outer_atoms_move_out_from_slab_middle_A": [{"Ga": -0.21}, {"Ta": -0.23}]}, "ground_state": {"method": "r²SCAN", "program": "dft", "energy_above_hull_meV_per_atom": 0, "magnetic_order": "none"}, "notes_on_the_results": {"notes": ["The cut breaks 27.4 Ta–Ta (3.07 to 3.09 Å), 9.1 Ga–Ga (3.09 Å), 9.1 Ta–C (2.17 to 2.18 Å) and 9.1 Ta–Ga (2.80 to 2.83 Å) bonds per nm², for the two new faces together."]}, "run_times": {"this_property": ["The learned potential PET-OMat, first guess at the structure, which DFT may not use (4 atoms): 12 s on 4 vCPUs (AMD EPYC).", "The learned potential PET-OMat, screening and relaxations of candidate slabs, 3 runs (at most 112 atoms): from 32 s (1 face) to 2.7 min (13 faces) on 16 vCPUs (AMD EPYC), summing to 3.9 min.", "r²SCAN relaxation in a fixed cell, 3 runs (cell with vacuum): from 30 s to 84 s (both of those: 24 atoms, 72 k-points, 6 steps) on 16 vCPUs, summing to 2.5 min.", "r²SCAN relaxation in a fixed cell (8 atoms, 144 k-points, cell with vacuum, 4 steps): 17 s on 4 vCPUs (Intel Xeon).", "r²SCAN single point, 4 runs: from 13 s (16 atoms, 198 k-points, cell with vacuum) to 92 s (24 atoms, 144 k-points, cell with vacuum) on 16 vCPUs, summing to 3.8 min.", "r²SCAN single point, 4 runs: from 31 s (8 atoms, 324 k-points, cell with vacuum) to 2.0 min (4 atoms, 3,744 k-points) on 4 vCPUs (Intel Xeon), summing to 5.5 min.", "Together these used 3.1 vCPU-hours.", "These runs were for 4 cuts of its faces together."]}}